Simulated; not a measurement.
{"formula": "Hg5TeSe4", "space_group": "P3m1", "property": "band gap", "method": {"name": "HSE06, without phonons or spin–orbit coupling, but for the values that name the coupling", "program": "dft", "known_error": "In our tests HSE06 closed several narrow gaps, of up to 0.3 eV, and an optical one of 0.75 eV. A zero can also be false where the real crystal has a lower symmetry."}, "notes": ["The calculation keeps the crystal's symmetry, so it could miss a gap that needs orbitals or charges to order, or atoms to pair."], "caution": "The crystal's structure or ground state is in some doubt; see the notes after the results.", "structure": {"cell": {"a": 4.396, "c": 36.018}, "sites": [["Hg", "1a", 0, 0, 0], ["Hg", "1a", 0, 0, 0.1952], ["Hg", "1a", 0, 0, 0.3903], ["Hg", "1a", 0, 0, 0.586], ["Hg", "1a", 0, 0, 0.7934], ["Hg", "1b", "1/3", "2/3", 0.0976], ["Hg", "1b", "1/3", "2/3", 0.2927], ["Hg", "1b", "1/3", "2/3", 0.4878], ["Hg", "1b", "1/3", "2/3", 0.6958], ["Hg", "1b", "1/3", "2/3", 0.903], ["Te", "1a", 0, 0, 0.6645], ["Te", "1a", 0, 0, 0.8717], ["Se", "1a", 0, 0, 0.0741], ["Se", "1a", 0, 0, 0.2693], ["Se", "1a", 0, 0, 0.4646], ["Se", "1b", "1/3", "2/3", 0.1717], ["Se", "1b", "1/3", "2/3", 0.367], ["Se", "1b", "1/3", "2/3", 0.5622], ["Se", "1b", "1/3", "2/3", 0.7693], ["Se", "1b", "1/3", "2/3", 0.9764]], "relaxed_in": "r²SCAN+rVV10", "starting_structure": "a calculated one from the Alexandria database"}, "values": {"band_gap_eV": 0.0, "band_gap_with_spin_orbit_eV": 0.0}, "ground_state": {"method": "r²SCAN+rVV10", "program": "dft", "energy_above_hull_meV_per_atom": 34, "band_gap_eV": 0.0, "band_gap_with_spin_orbit_eV": 0.0, "magnetic_order": "none"}, "notes_on_the_results": {"notes": ["The bands touch, cross or nearly do, so any gap is under 0.05 eV.", "The band edges aren't followed once the gap has closed, so how far the bands overlap or have crossed is unknown.", "When HSE06 is made self-consistent with spin–orbit coupling, any gap is still under 0.05 eV.", "The remaining notes are on the crystal's structure and ground state.", "The ground state's bands, in r²SCAN+rVV10, touch or overlap only slightly, and that functional can close a real gap."]}, "run_times": {"this_property": ["HSE06 single point with band energies (20 atoms, 36 k-points, bands at 2 k-points): 2.8 min on 32 vCPUs (AMD EPYC).", "HSE06+SOC single point with band energies (20 atoms, 36 k-points, bands at 1 k-point): 39 min on 16 vCPUs (Intel Xeon).", "Together these used 12 vCPU-hours."]}}